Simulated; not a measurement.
{"property": "XPS core-level shifts at a defect", "host": "Hf₀.₅Zr₀.₅O₂ in hafnia's polar orthorhombic form, with Hf and Zr in alternate (001) planes", "formula": "HfZrO4", "space_group": "Pc", "defect": "N on a site of O next to Ta on a site of Hf", "symbol": "N_O–Ta_Hf(-2)", "charge": -2, "series": ["Core-level shifts of Ta in Hf₀.₅Zr₀.₅O₂ in hafnia's polar orthorhombic form, with Hf and Zr in alternate (001) planes", "Core-level shifts of N in Hf₀.₅Zr₀.₅O₂ in hafnia's polar orthorhombic form, with Hf and Zr in alternate (001) planes", "Core-level shifts of the host's atoms around a guest on a site of O next to Ta on a site of Hf in Hf₀.₅Zr₀.₅O₂ in hafnia's polar orthorhombic form, with Hf and Zr in alternate (001) planes"], "method": "Every value is calculated by DFT, and not measured, in the plane-wave PAW program VASP 6.6.1. The cell has 144 sites, on a lattice from r²SCAN in our DFT code, with one mean-value k-point, a cutoff of 410 eV and the PAW files Hf_sv_GW, N, O, Ta_pv and Zr_sv. The start is the lowest state of this charge in an earlier search of many sites, shapes and spins, in r²SCAN and HSE06. Its relaxation is in the meta-GGA r²SCAN, as a closed shell. That state's bonds, charges and core levels are used to choose at most three atoms, within 5.5 Å of the defect. On that structure, r²SCAN, the screened hybrid HSE06 and the GGA PBEsol give each one's binding energy as the difference of two total energies (ΔSCF), without and with a whole core hole. Its electron leaves the cell, the valence electrons relax, and the atoms and the other core electrons are held. The hole has no spin, and there is no spin–orbit coupling. Such an energy holds a constant of the PAW file, so only its shift is given, from a reference in the same supercell. Our own code aligns each cell with the perfect one by its far atoms' core levels, and takes out the potential of a charged defect's images, as Kumagai and Oba's point charges (Phys. Rev. B 89, 195205) in the crystal's calculated static permittivity. Bader charges are from critic2, with the smooth valence density summed in the whole density's basins, so they can differ from all-electron ones. The warm-ups start from neutral atoms' density, which in a charged cell draws a harmless warning from VASP's mixer (BRMIX).", "definitions": "A positive shift is to a higher binding energy. It's that between two peaks of one sample, with one Fermi level, in the limit of few defects. A defect that moves the Fermi level also moves all the peaks together, which isn't counted. A charged defect's own potential is counted, with no screening by free carriers or by a nearby defect of the other sign. The initial-state part is from the Kohn–Sham core level in the ground state, and the screening part is the rest, which is negative where the electrons screen the hole better than at the reference. The final state is the one that an SCF with a closed shell reached, and there are no satellites, widths or intensities. Few atoms lie beside a dilute defect, so a shift doesn't show that its peak could be seen. A small v is a vacancy.", "lab_check": "This method missed its lab check, whose mark was a mean miss of 25%. On 36 shifts of a host's atom with one or two known bonds changed, r²SCAN's mean miss was 0.63 eV, or 56% of the measured shifts' mean size (59% in HSE06 and 52% in PBEsol). Of the 34 that were measured at 0.3 eV or more, it gave 33 the right sign and 1 almost no shift, but it gave the smaller shift of Si–H in silicon the wrong sign. All are lines of O, C, Si, Ge or As, so no metal's line was checked, and none was measured at a lone defect in a bulk crystal. They are of the same bond at a surface, at an interface or in a film, where its strain, screening and charge differ. Our shift was too large in 13 of the 14 where our defect was charged (mostly O–H), and too small in 15 of the 22 where it was neutral. On 6 shifts between two forms of a guest, mostly in heavily doped or implanted samples, r²SCAN's mean miss was 2.55 eV (89%), with every sign right. Most of that miss is from two shifts in SiO₂ between forms of opposite charge, which it made about 2.5 times too large.", "known_error": "In our tests in r²SCAN, a cell about twice as large moved 35 shifts at 16 charged defects by a mean 0.02 eV (1.5% of their mean size) and at most 0.08, and 12 shifts at 6 neutral ones by a mean 0.04 eV (6%) and at most 0.15, at a deep defect in silicon. A cutoff of 600 eV with harder PAW files for the light elements moved 20 shifts by a mean 0.01 eV (0.7%). Like atoms' core levels in the perfect cells differ by up to 0.04 eV, and mostly by under 0.01, so a shift of under 0.1 eV means little. Searching 61 defects again, with three times the random moves, found a lower state at 7 of their 183 stable charges (4%).", "notes": ["In our test on one pair of gas molecules, the frozen core of this PAW file for Ta made the Ta 4f shift 16% larger than all-electron ΔSCF's in PySCF."], "lines": [{"line": "Ta 4f", "atom": "Ta1", "which": "the defect's own Ta", "neighbours_in_r²SCAN": "1 N at 1.98 Å and 5 O at 2.06 to 2.23 Å", "Bader_charge_in_r²SCAN_e": 2.24, "against": "the line of Ta_Hf(+1) in the same crystal", "shift_eV": {"r²SCAN": -3.01, "HSE06": -3.37, "PBEsol": -2.6}, "agreement_between_methods": "The three methods agree on the sign. They span 0.77 eV, or 26% of their mean size.", "parts_in_r²SCAN_eV": {"initial_state": -2.4, "screening": -0.61}, "alignment_and_images_included_in_r²SCAN_eV": -0.4, "reference_sites_in_r²SCAN": [{"neighbours": "7 O at 1.93 to 2.21 Å", "Bader_charge_e": 2.94}]}, {"line": "N 1s", "atom": "N2", "which": "the defect's own N", "neighbours_in_r²SCAN": "1 Ta at 1.98 Å, 2 Zr at 2.15 to 2.21 Å and 1 Hf at 2.21 Å", "Bader_charge_in_r²SCAN_e": -1.66, "against": "the line of N_O(-1) in the same crystal", "shift_eV": {"r²SCAN": 0.3, "HSE06": 0.26, "PBEsol": 0.32}, "agreement_between_methods": "The three methods agree on the sign. They span 0.06 eV, or 20% of their mean size.", "parts_in_r²SCAN_eV": {"initial_state": 0.35, "screening": -0.05}, "alignment_and_images_included_in_r²SCAN_eV": -0.18, "reference_sites_in_r²SCAN": [{"neighbours": "2 Hf at 2.09 to 2.18 Å, 2 Zr at 2.10 to 2.17 Å and 4 O at 2.57 to 2.69 Å", "Bader_charge_e": -1.66}]}, {"line": "O 1s", "atom": "O5", "which": "the O whose bonds the defect changes most, or one of several such, which is on or near a site of its own, 2.1 Å from the nearest part of the defect", "neighbours_in_r²SCAN": "1 Hf at 2.04 Å, 1 Ta at 2.12 Å, 2 Zr at 2.16 to 2.62 Å, 2 O at 2.49 to 2.56 Å and 1 N at 2.63 Å", "Bader_charge_in_r²SCAN_e": -1.33, "against": "the line of O on the same kind of site in the perfect crystal", "shift_eV": {"r²SCAN": -0.19, "HSE06": -0.21, "PBEsol": -0.11}, "shift_from_the_mean_line_of_all_its_sites_eV": {"r²SCAN": -0.41, "HSE06": -0.45, "PBEsol": -0.34}, "agreement_between_methods": "The three methods agree on the sign. They span 0.10 eV, or 59% of their mean size.", "parts_in_r²SCAN_eV": {"initial_state": 0.0, "screening": -0.19}, "alignment_and_images_included_in_r²SCAN_eV": -0.31, "reference_sites_in_r²SCAN": [{"share": 0.25, "neighbours": "2 Hf at 2.12 to 2.24 Å and 2 Zr at 2.15 to 2.26 Å", "Bader_charge_e": -1.34, "shift_from_the_mean_eV": 0.21}, {"share": 0.25, "neighbours": "2 Hf at 2.13 to 2.25 Å and 2 Zr at 2.13 to 2.26 Å", "Bader_charge_e": -1.34, "shift_from_the_mean_eV": 0.23}, {"is_this_atom's": true, "share": 0.25, "neighbours": "2 Hf at 2.04 to 2.13 Å and 1 Zr at 2.17 Å", "Bader_charge_e": -1.32, "shift_from_the_mean_eV": -0.22}, {"share": 0.25, "neighbours": "2 Zr at 2.04 to 2.16 Å and 1 Hf at 2.13 Å", "Bader_charge_e": -1.32, "shift_from_the_mean_eV": -0.22}]}], "structure_in_r²SCAN": {"shape": "One Ta lies 0.37 Å from a 7-fold site of Hf, with 1 N at 1.98 Å and 5 O at 2.06 to 2.23 Å. One N lies on a 4-fold site of O, with 1 Ta at 1.98 Å, 2 Zr at 2.15 to 2.21 Å, 1 Hf at 2.21 Å and 4 O at 2.58 to 2.69 Å. Those two atoms are 1.98 Å apart. Of the host's other atoms, these have drawn together: O–Zr from 3.23 to 2.62 Å. The site of O that holds N is of kind 2 of 4, which has 2 Hf at 2.13 to 2.25 Å and 2 Zr at 2.13 to 2.26 Å in the perfect crystal.", "largest_force_eV_per_Å": 0.03, "triplet_above_the_closed_shell_at_this_structure_and_k_point_eV": 0.79, "nearest_and_most_shifted_atoms": {"columns": "atom, x, y and z (Å from the defect's middle), Bader charge (e), and initial-state shift (eV; Hf 4f, N 1s, O 1s, Ta 4f and Zr 3d) from its own site in the perfect crystal, or for one of the defect's own atoms from its reference", "rows": ["Ta1 -0.359 0.646 0.659 +2.24 -2.40", "N2 0.359 -0.646 -0.659 -1.66 +0.35", "O3 -0.263 1.575 2.497 -1.31 +0.08", "O4 -1.567 2.208 -0.069 -1.31 -0.18", "O5 0.875 1.931 -0.493 -1.33 +0.00", "Zr6 -1.019 -1.690 -1.935 +2.63 -0.42", "O7 0.480 -0.926 1.908 -1.33 -0.21", "Hf8 1.920 -1.668 0.518 +2.59 -0.47", "Zr9 1.575 0.590 -2.034 +2.63 -0.43", "O10 -2.053 -0.334 1.719 -1.34 -0.40", "O11 0.549 -0.764 -3.307 -1.34 -0.23", "O12 3.030 -0.325 -0.750 -1.35 -0.28", "O13 -2.463 -0.540 -0.846 -1.29 -0.67", "O14 1.031 -3.418 -0.153 -1.33 -0.28", "O15 -1.616 -2.792 -0.158 -1.32 -0.32", "Zr16 1.564 0.612 2.999 +2.43 -0.97", "Zr17 -1.066 -1.735 3.072 +2.65 -0.49", "Hf18 -3.356 -1.733 0.532 +2.65 -0.44", "O19 0.348 -0.765 4.395 -1.34 -0.43", "Zr20 -3.672 0.613 -2.002 +2.65 -0.46"]}, "references": {"N_O(-1)": "One N lies on a 4-fold site of O, with 2 Hf at 2.09 to 2.18 Å, 2 Zr at 2.10 to 2.17 Å and 4 O at 2.57 to 2.69 Å. The site of O that holds N is of kind 1 of 4, which has 2 Hf at 2.12 to 2.24 Å and 2 Zr at 2.15 to 2.26 Å in the perfect crystal.", "Ta_Hf(+1)": "One Ta lies on a 7-fold site of Hf, with 7 O at 1.93 to 2.21 Å."}, "primitive_cell_Å": ["0.0000 5.0511 0.0000", "-0.0077 0.0000 5.0781", "5.2654 0.0000 -0.0080"], "supercell_matrix": [[-2, 1, -1], [1, -2, -1], [-1, -2, 1]], "nearest_image_Å": 12.5}, "run_times": ["r²SCAN relaxation in VASP, with core levels and a triplet's single point, 3 runs (144 atoms): 1,055 to 2,228 s each on 16 vCPUs (AMD EPYC, Intel Xeon).", "r²SCAN relaxation of the perfect cell in VASP, with core levels (144 atoms): 748 s on 16 vCPUs (AMD EPYC).", "r²SCAN single point in VASP, and its Bader charges in critic2, 4 runs (144 atoms): 181 to 354 s each on 16 vCPUs (AMD EPYC).", "r²SCAN single points without a core hole and with each, in VASP, from a semilocal warm-up, 4 runs (144 atoms): 450 to 1,071 s each on 16 vCPUs (AMD EPYC).", "HSE06 single point without a core hole, in VASP, from a semilocal warm-up, 4 runs (144 atoms): 1,276 to 1,987 s each on 16 vCPUs (AMD EPYC, Intel Xeon).", "HSE06 single point with a core hole, in VASP, from a semilocal warm-up, 9 runs (144 atoms): 938 to 1,895 s each on 16 vCPUs (AMD EPYC, Intel Xeon).", "PBEsol single points without a core hole and with each, in VASP, from a semilocal warm-up, 4 runs (144 atoms): 316 to 459 s each on 16 vCPUs (AMD EPYC, Intel Xeon).", "PBEsol single point without a core hole, in VASP, from a semilocal warm-up (144 atoms): 122 s on 16 vCPUs (AMD EPYC)."]}